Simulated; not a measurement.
{"series": "Ions by the loss of L from WL2 (L neutral), in the gas", "what_changes": "the ligand L", "about": "These values are gathered from the members' own records, and the series may have further members that aren't given here. A pair of members is compared in the methods that have both. The methods disagree on it if two put it in opposite orders, each by more than any stated margin, and it's otherwise too close to tell if one is within that margin. Signs are counted likewise. A percentage is null where the mean size is within the margin. Agreement between methods doesn't show that they're right.", "quantities": [{"quantity": "the threshold at 0 K of dissociative ionisation, in eV", "methods_and_checks": ["A threshold is the least energy that an electron has to bring for the parts at rest, with no barrier or resonance calculated, and a negative one means that the step gives out energy. Single points in PySCF, in a triple-zeta basis with diffuse functions (quadruple zeta for CCSD(T)), on ωB97X-D3(BJ) structures, with a shared spin–orbit shift and, unless the value is vertical, zero-point energy. A member may never have been made. Each ion has the lowest form that any start reached. Other isomers weren't searched for, and may lie lower. The check that follows covers only the members that are marked as within it. On 16 measured thresholds of dissociative ionisation (of halomethanes, three hydrides and three carbonyls), ωB97M-V is off by a mean of 0.25 eV (2.1%), which passes the limit of 3% that was set beforehand, as do its trends."], "members": [{"member": "e⁻ + W(C6H6)2 → W(C6H6)⁺ + C6H6 + 2 e⁻ (L = C6H6, benzene)", "ωB97M-V": 9.91, "PBE0-D3(BJ)": 10.02, "r²SCAN-D4": 10.08, "B2GP-PLYP-D3(BJ)": 10.43}, {"member": "e⁻ + W(PF3)2 → W(PF3)⁺ + PF3 + 2 e⁻ (L = PF3, trifluorophosphine)", "ωB97M-V": 8.36, "PBE0-D3(BJ)": 8.62, "r²SCAN-D4": 8.77, "B2GP-PLYP-D3(BJ)": 8.89}], "agreement": {"margin": 0.05, "all methods": {"on_each_member's_sign": {"agree": 2, "disagree": 0}, "on_each_pair's_order": {"agree": 1, "disagree": 0}}, "PBE0-D3(BJ) against ωB97M-V": {"on_each_member's_sign": {"agree": 2, "disagree": 0}, "on_each_pair's_order": {"agree": 1, "disagree": 0}, "mean_difference": 0.185, "mean_absolute_difference_as_percent_of_the_mean_size": 2.0, "mean_absolute_difference_in_changes_between_members_as_percent_of_their_mean_size": 9.7}, "r²SCAN-D4 against ωB97M-V": {"on_each_member's_sign": {"agree": 2, "disagree": 0}, "on_each_pair's_order": {"agree": 1, "disagree": 0}, "mean_difference": 0.29, "mean_absolute_difference_as_percent_of_the_mean_size": 3.2, "mean_absolute_difference_in_changes_between_members_as_percent_of_their_mean_size": 15.5}, "B2GP-PLYP-D3(BJ) against ωB97M-V": {"on_each_member's_sign": {"agree": 2, "disagree": 0}, "on_each_pair's_order": {"agree": 1, "disagree": 0}, "mean_difference": 0.525, "mean_absolute_difference_as_percent_of_the_mean_size": 5.7, "mean_absolute_difference_in_changes_between_members_as_percent_of_their_mean_size": 0.6}}}, {"quantity": "the threshold at 0 K of dissociative attachment, with the electron on what remains, in eV", "methods_and_checks": ["A threshold is the least energy that an electron has to bring for the parts at rest, with no barrier or resonance calculated, and a negative one means that the step gives out energy. Single points in PySCF, in a triple-zeta basis with diffuse functions (quadruple zeta for CCSD(T)), on ωB97X-D3(BJ) structures, with a shared spin–orbit shift and, unless the value is vertical, zero-point energy. A member may never have been made. Each ion has the lowest form that any start reached. Other isomers weren't searched for, and may lie lower. Thresholds of attachment aren't checked against measurements."], "members": [{"member": "e⁻ + W(C6H6)2 → W(C6H6)⁻ + C6H6 (L = C6H6, benzene)", "note": "The quartet of W(C6H6)⁻ lies too close to its doublet to be sure of its spin.", "ωB97M-V": 3.29, "PBE0-D3(BJ)": 3.25, "r²SCAN-D4": 3.17, "B2GP-PLYP-D3(BJ)": 3.47}, {"member": "e⁻ + W(PF3)2 → W(PF3)⁻ + PF3 (L = PF3, trifluorophosphine)", "note": "The methods disagree on the spin of W(PF3)⁻: the quartet is lower in PBE0-D3(BJ), by up to 0.03 eV. The relaxed W(PF3)⁻ is taken as the doublet in every method. In the reference determinant of B2GP-PLYP-D3(BJ), W(PF3)⁻ is a mixture of spins (⟨S²⟩ is 1.01, against 0.75 for a pure doublet), which makes B2GP-PLYP-D3(BJ) less sure.", "ωB97M-V": 0.09, "PBE0-D3(BJ)": 0.46, "r²SCAN-D4": 0.49, "B2GP-PLYP-D3(BJ)": 0.32}], "agreement": {"margin": 0.05, "all methods": {"on_each_member's_sign": {"agree": 2, "disagree": 0}, "on_each_pair's_order": {"agree": 1, "disagree": 0}}, "PBE0-D3(BJ) against ωB97M-V": {"on_each_member's_sign": {"agree": 2, "disagree": 0}, "on_each_pair's_order": {"agree": 1, "disagree": 0}, "mean_difference": 0.165, "mean_absolute_difference_as_percent_of_the_mean_size": 12.1, "mean_absolute_difference_in_changes_between_members_as_percent_of_their_mean_size": 12.8}, "r²SCAN-D4 against ωB97M-V": {"on_each_member's_sign": {"agree": 2, "disagree": 0}, "on_each_pair's_order": {"agree": 1, "disagree": 0}, "mean_difference": 0.14, "mean_absolute_difference_as_percent_of_the_mean_size": 15.4, "mean_absolute_difference_in_changes_between_members_as_percent_of_their_mean_size": 16.3}, "B2GP-PLYP-D3(BJ) against ωB97M-V": {"on_each_member's_sign": {"agree": 2, "disagree": 0}, "on_each_pair's_order": {"agree": 1, "disagree": 0}, "mean_difference": 0.205, "mean_absolute_difference_as_percent_of_the_mean_size": 12.1, "mean_absolute_difference_in_changes_between_members_as_percent_of_their_mean_size": 1.6}}}]}